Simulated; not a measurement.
{"formula": "K2Tl4O7", "space_group": "P-31m", "property": "refractive index and optical absorption", "method": {"name": "r²SCAN by independent particles, moved to HSE06's gap, without excitons, local fields, phonons or spin–orbit coupling", "program": "dft", "known_error": "In our tests on 54 crystals with direct gaps over 1.2 eV, it missed the refractive index measured below the gap by 3% on average, while Abbe numbers were about a quarter too high, and absorption near the edge was often only half the measured."}, "notes": ["The onsets share the error of HSE06's gap. In our tests on 150 semiconductors to which it gave 1 to 4 eV, HSE06 missed the measured gap by 0.3 eV on average, and was up to about 1 eV too narrow in ionic ones."], "caution": "Some of these results are doubtful; see the notes after them.", "values": {"refractive_index_at_long_wavelengths": 2.29, "electronic_permittivity": 5.23, "refractive_index_at_589_nm": 2.45, "refractive_index_at_589_nm_by_polarisation": {"across c": 2.53, "along c": 2.29}, "birefringence_at_long_wavelengths": 0.113, "birefringence_at_589_nm": 0.239, "abbe_number": null, "onset_of_direct_absorption_at_1_per_μm_eV": 1.38, "onset_above_band_gap_eV": 0.21, "onset_of_direct_absorption_at_10_per_μm_eV": 2.28, "direct_absorption_at_589_nm_per_μm": 8.9, "efficiency_of_an_ideal_solar_cell_0.5_μm_thick_by_direct_absorption_percent": 26.8}, "structure": {"cell": {"a": 5.841, "c": 7.38}, "sites": [["K", "2c", "1/3", "2/3", 0], ["Tl", "2d", "1/3", "2/3", 0.5], ["Tl", "2e", 0, 0, 0.2826], ["O", "1a", 0, 0, 0], ["O", "6k", 0.3672, 0, 0.3211]], "relaxed_in": "r²SCAN", "starting_structure": "a guess, made by putting other elements into a structure that a learned potential had relaxed, and scaling its cell"}, "ground_state": {"method": "r²SCAN", "program": "dft", "energy_above_hull_meV_per_atom": 64, "magnetic_order": "none"}, "notes_on_the_results": {"notes": ["Every transition is moved up by 0.76 eV, which makes the least direct gap 1.22 eV, as in HSE06. The band gap in HSE06 is 1.17 eV, and without phonons nothing is absorbed between the two.", "The transition across r²SCAN's least direct gap, at Γ, is forbidden or nearly so: its Kane energy 2|p|²/m is under 0.01 eV. The first transition at that point whose mean Kane energy is 1 eV or more lies 0.42 eV higher.", "The polarisations' onsets lie close together: their spread, from where one reaches 1 per μm to where all do, is 0.01 eV.", "Up to 8 eV, the mean ε₂, smoothed by 0.1 eV, has peaks of 3.2 at 3.3 eV, 3.9 at 4.4 eV, 3.4 at 5.5 eV and 3.3 at 7.0 eV.", "Light of 589 nm lies above the direct gap, so the index there is the real part of a complex one, which we haven't tested and which can change fast with the wavelength. The mean index doesn't rise from 656 nm to 486, where it is 2.54 and 2.42, so it has no Abbe number.", "Sunlight (AM1.5G) offers 41.4 mA/cm² above the band gap of 1.17 eV, of which a film 500 nm thick on a mirror, with no reflection at its front, absorbs 33.4. With only the radiative loss of a perfect absorber with that gap, a film's efficiency would be 26.8%. That is as uncertain as the absorption near the edge.", "The shift exceeds the gap that it corrects, so the strength of the absorption near the edge is uncertain. If p, d or f levels of Tl form a band edge, spin–orbit coupling mixes them, which can brighten a weak or forbidden transition, though not one that parity forbids.", "The remaining notes are on the crystal's structure and ground state.", "In r²SCAN, a gap as narrow as this crystal's is often half the real one, or less."]}, "run_times": {"this_property": ["HSE06 single point with band energies (13 atoms, 81 k-points, bands at 4 k-points): 31 s on 16 vCPUs (Intel Xeon).", "r²SCAN single point with independent-particle optics (13 atoms, 180 k-points, 101 bands, k·p interpolation between the k-points): 50 s on 4 vCPUs (Intel Xeon).", "r²SCAN single point with independent-particle optics (13 atoms, 180 k-points, 1 k-point for the optics, 16 empty bands): 18 s on 4 vCPUs (Intel Xeon).", "Together these used 13 vCPU-minutes."]}}